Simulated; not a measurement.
{"material": "amorphous Y₂O₃ on InGaAs₂", "family": "amorphous insulators on silicon, germanium and other cubic channels", "design": {"channel": "InGaAs2", "host": "Y", "guest": null, "share": 0.5, "nitrogen": 0}, "what": "one periodic stack of amorphous Y₂O₃ and InGaAs₂(001), with two interfaces", "formula": "Ga24In24Y54As40O93", "method": "A stack is periodic, with two abrupt interfaces on InGaAs₂(001), and has no native oxide, interlayer, hydrogen or fixed charge. Both of the channel's faces end in Ga and In. The insulator has just enough extra anions to take the electrons of the faces' cut bonds. The channel is an unstrained, ordered cell of eight atoms, and not a random alloy. The insulator was melted and quenched between the faces by the learned potential PET-MAD, with every mass set to 25 u, under restraints that keep the channel whole, its back bonds free of anions, the anions apart and the film unpolarised. Then r²SCAN relaxed it for up to about eight steps at one k-point, with the channel's inner planes held, and lined up the two sides by the potentials at their atoms. The insulator's edges are medians over 6 cells of the glass alone, which PET-MAD quenched and r²SCAN relaxed. They are from PBE0 with 1/ε∞ of exact exchange, in one snapshot of PET-MAD's zero-point and 300 K vibrations. The channel's edges are HSE06's at r²SCAN's lattice, with the valence edge raised as spin–orbit coupling raises r²SCAN's. The code is our DFT code, but for the channel's lattice and spin–orbit shift and the glass's ε∞, which are VASP's.", "check_against_measurements": {"summary": "This method failed its check, against internal photoemission from one group on 12 channels and photoemission from seven groups on silicon. Between channels, a change in the insulator's conduction edge over the channel's valence edge was 0.68 eV off (root mean square), where 0.5 was allowed and predicting no change gives 0.70. A change of insulator was 0.69 eV off for electrons, against 0.64, and 0.87 for holes, against 0.92. Without silica, both were about twice as far off as predicting no change. Against internal photoemission, the conduction edges of insulators other than silica lay 0.5 eV too low on silicon, on average, and 0.5 eV too high on germanium. Barriers for holes were 0.7 eV too high on average, and Al₂O₃'s and HfO₂'s on silicon 0.9 to 2.3 eV too high. Nine of the alloy channels weren't compared, SiGe among them. The channel's gap, which the barrier for electrons subtracts, is unchecked, as are the density, the permittivity and the bonds.", "properties": {}}, "caveats": ["The potential feels no long-range field, and it sets where the ions near the interface end up, and so the interface's dipole. Melting eight pairs again in r²SCAN moved their mean barriers by up to 0.7 eV, and the standard errors leave that out.", "A stack has a gap if r²SCAN gives it over 0.3 eV at its one k-point. The others are averaged in, and the mean is unsound if they are the majority.", "By our own rule, a cell is partly crystallised if its cations' strongest Bragg peak is over half a perfect crystal's. Glassy ones have 0.15 to 0.4 of it, and some lie between.", "The hybrid's gaps of these glasses can miss those of real films by about 2 eV either way. Silica's is 9.9 eV against a measured 8.9 (Afanas'ev and Stesmans, 2000)."], "this_stack": {"electron_barrier_ev": 2.446, "hole_barrier_ev": 2.496, "r2scan_gap_at_one_k_point_ev": 1.502}, "mean_of_all_stacks": {"electron_barrier_ev": 2.441, "hole_barrier_ev": 2.502, "percent_with_a_gap": 100.0}, "partly_crystallised": false, "strongest_bragg_peak_of_the_cations": 0.241, "mean_atom_of_the_channel_faces": {"bonds_to_insulator_anions": 2.062, "bonds_to_insulator_cations": 0.188, "bonds_along_the_face": 0.0, "share_with_under_four_bonds": 0.062}, "largest_force_left_ev_angstrom": 0.05, "quench_ps": 13.8, "structure_from_learned_potential": {"lattice_angstrom": [[11.782, 0.0, 0.0], [0.0, 11.782, 0.0], [0.0, 0.0, 32.913]], "sites_fractional": [["Ga", 0.0102, 0.0272, 0.4457], ["In", 0.2303, 0.2209, 0.4572], ["Ga", 0.0002, 0.4931, 0.4511], ["In", 0.2676, 0.7791, 0.4457], ["Ga", 0.4875, 0.9684, 0.4414], ["In", 0.7907, 0.2935, 0.4528], ["Ga", 0.509, 0.5061, 0.4428], ["In", 0.7224, 0.7342, 0.4514], ["As", 0.1204, 0.3683, 0.4073], ["As", 0.3792, 0.1224, 0.4071], ["As", 0.1105, 0.8808, 0.4046], ["As", 0.3853, 0.6336, 0.4], ["As", 0.622, 0.3696, 0.4057], ["As", 0.8851, 0.1417, 0.4027], ["As", 0.6205, 0.8665, 0.3983], ["As", 0.8855, 0.629, 0.4085], ["Ga", 0.0056, 0.2561, 0.3576], ["In", 0.25, 0.002, 0.3583], ["Ga", 0.9972, 0.7484, 0.3597], ["In", 0.2489, 0.4988, 0.3597], ["Ga", 0.4984, 0.2466, 0.36], ["In", 0.7536, 0.0046, 0.3581], ["Ga", 0.5, 0.7493, 0.3551], ["In", 0.753, 0.5038, 0.3598], ["As", 0.1151, 0.125, 0.3132], ["As", 0.385, 0.375, 0.3132], ["As", 0.1151, 0.625, 0.3132], ["As", 0.385, 0.875, 0.3132], ["As", 0.6151, 0.125, 0.3132], ["As", 0.885, 0.375, 0.3132], ["As", 0.6151, 0.625, 0.3132], ["As", 0.885, 0.875, 0.3132], ["Ga", 0.0, 0.0, 0.2685], ["In", 0.25, 0.25, 0.2685], ["Ga", 0.0, 0.5, 0.2685], ["In", 0.25, 0.75, 0.2685], ["Ga", 0.5, 0.0, 0.2685], ["In", 0.75, 0.25, 0.2685], ["Ga", 0.5, 0.5, 0.2685], ["In", 0.75, 0.75, 0.2685], ["As", 0.1151, 0.375, 0.2237], ["As", 0.385, 0.125, 0.2237], ["As", 0.1151, 0.875, 0.2237], ["As", 0.385, 0.625, 0.2237], ["As", 0.6151, 0.375, 0.2237], ["As", 0.885, 0.125, 0.2237], ["As", 0.6151, 0.875, 0.2237], ["As", 0.885, 0.625, 0.2237], ["Ga", 0.0, 0.25, 0.179], ["In", 0.25, 0.0, 0.179], ["Ga", 0.0, 0.75, 0.179], ["In", 0.25, 0.5, 0.179], ["Ga", 0.5, 0.25, 0.179], ["In", 0.75, 0.0, 0.179], ["Ga", 0.5, 0.75, 0.179], ["In", 0.75, 0.5, 0.179], ["As", 0.1151, 0.125, 0.1342], ["As", 0.385, 0.375, 0.1342], ["As", 0.1151, 0.625, 0.1342], ["As", 0.385, 0.875, 0.1342], ["As", 0.6151, 0.125, 0.1342], ["As", 0.885, 0.375, 0.1342], ["As", 0.6151, 0.625, 0.1342], ["As", 0.885, 0.875, 0.1342], ["Ga", 0.0034, 0.996, 0.0915], ["In", 0.2507, 0.2541, 0.0893], ["Ga", 0.9944, 0.5087, 0.0889], ["In", 0.2429, 0.7607, 0.0866], ["Ga", 0.4958, 0.0061, 0.0882], ["In", 0.7357, 0.2632, 0.0895], ["Ga", 0.4963, 0.503, 0.0883], ["In", 0.7614, 0.7399, 0.0889], ["As", 0.124, 0.4002, 0.0452], ["As", 0.3843, 0.1388, 0.0408], ["As", 0.1063, 0.887, 0.0406], ["As", 0.3848, 0.6329, 0.0429], ["As", 0.6085, 0.3851, 0.0398], ["As", 0.8778, 0.126, 0.0517], ["As", 0.6255, 0.8756, 0.0478], ["As", 0.8979, 0.6338, 0.0375], ["Ga", 0.0325, 0.2297, 0.0247], ["In", 0.2191, 0.0434, 0.9986], ["Ga", 0.9999, 0.7766, 0.9802], ["In", 0.2675, 0.5164, 0.9886], ["Ga", 0.4707, 0.2862, 0.9926], ["In", 0.7748, 0.9815, 0.0042], ["Ga", 0.5391, 0.7326, 0.0035], ["In", 0.7521, 0.5105, 0.996], ["O", 0.8477, 0.0944, 0.6801], ["Y", 0.6707, 0.2709, 0.5582], ["Y", 0.3517, 0.7039, 0.8309], ["O", 0.327, 0.3611, 0.7355], ["Y", 0.1111, 0.6913, 0.5411], ["O", 0.0756, 0.5401, 0.4966], ["O", 0.4618, 0.797, 0.8781], ["O", 0.9387, 0.0016, 0.602], ["Y", 0.2264, 0.1838, 0.8196], ["O", 0.2134, 0.7834, 0.8768], ["O", 0.9926, 0.3739, 0.8757], ["O", 0.7089, 0.5307, 0.7824], ["O", 0.771, 0.0928, 0.8599], ["O", 0.6335, 0.0268, 0.7899], ["Y", 0.7043, 0.7024, 0.5589], ["Y", 0.4323, 0.7184, 0.6071], ["O", 0.6246, 0.6246, 0.9748], ["O", 0.0779, 0.8708, 0.5557], ["Y", 0.0816, 0.0685, 0.6457], ["Y", 0.9219, 0.4848, 0.5478], ["O", 0.7278, 0.8223, 0.5062], ["O", 0.9843, 0.2965, 0.7311], ["Y", 0.3224, 0.2044, 0.5688], ["O", 0.7068, 0.3083, 0.865], ["O", 0.0592, 0.9967, 0.7066], ["O", 0.2636, 0.288, 0.5136], ["O", 0.1037, 0.1825, 0.9786], ["Y", 0.3736, 0.183, 0.7311], ["Y", 0.8389, 0.716, 0.882], ["O", 0.8744, 0.7024, 0.7363], ["Y", 0.1089, 0.407, 0.6233], ["O", 0.2338, 0.7401, 0.5963], ["O", 0.5707, 0.4109, 0.6603], ["O", 0.9076, 0.9054, 0.971], ["O", 0.3555, 0.5914, 0.6557], ["O", 0.3631, 0.376, 0.9667], ["Y", 0.1144, 0.6454, 0.9086], ["Y", 0.1385, 0.4031, 0.7341], ["Y", 0.5633, 0.2252, 0.6532], ["Y", 0.2497, 0.9274, 0.5846], ["O", 0.2343, 0.9555, 0.6501], ["O", 0.1599, 0.1032, 0.5834], ["Y", 0.4272, 0.9687, 0.6636], ["O", 0.6019, 0.6136, 0.4716], ["Y", 0.3155, 0.8176, 0.9326], ["O", 0.7355, 0.8709, 0.8911], ["O", 0.5309, 0.765, 0.5491], ["Y", 0.4228, 0.6726, 0.7203], ["O", 0.1045, 0.5247, 0.572], ["O", 0.7654, 0.2065, 0.5059], ["O", 0.4137, 0.1495, 0.7971], ["O", 0.0537, 0.8623, 0.7759], ["O", 0.2571, 0.7565, 0.7129], ["Y", 0.4309, 0.4578, 0.616], ["O", 0.0695, 0.248, 0.6551], ["Y", 0.1873, 0.6882, 0.6593], ["Y", 0.4421, 0.6655, 0.5051], ["O", 0.3487, 0.619, 0.9357], ["O", 0.2746, 0.3739, 0.594], ["O", 0.2858, 0.8712, 0.8012], ["O", 0.4135, 0.8569, 0.4729], ["O", 0.1851, 0.3569, 0.7984], ["O", 0.6977, 0.6013, 0.8843], ["Y", 0.6669, 0.7469, 0.6637], ["Y", 0.0124, 0.1278, 0.7526], ["O", 0.7114, 0.0521, 0.9491], ["O", 0.7347, 0.4556, 0.5611], ["Y", 0.7279, 0.4807, 0.6286], ["Y", 0.6448, 0.4722, 0.8398], ["O", 0.1521, 0.7619, 0.9614], ["O", 0.8208, 0.3788, 0.9587], ["O", 0.3989, 0.9845, 0.7309], ["O", 0.3952, 0.1594, 0.6643], ["Y", 0.6981, 0.0536, 0.7235], ["O", 0.5734, 0.0317, 0.4811], ["O", 0.5502, 0.3574, 0.7957], ["O", 0.0461, 0.539, 0.768], ["O", 0.529, 0.2266, 0.945], ["O", 0.7285, 0.8638, 0.7125], ["O", 0.3183, 0.0021, 0.9482], ["O", 0.956, 0.9089, 0.8643], ["Y", 0.0815, 0.4753, 0.8307], ["Y", 0.0318, 0.04, 0.5401], ["Y", 0.92, 0.8789, 0.7171], ["O", 0.204, 0.1209, 0.7553], ["Y", 0.9764, 0.7018, 0.7909], ["O", 0.7483, 0.8397, 0.6067], ["O", 0.8589, 0.0185, 0.7617], ["Y", 0.585, 0.182, 0.8253], ["O", 0.6012, 0.6227, 0.6122], ["Y", 0.5059, 0.9518, 0.5395], ["O", 0.3515, 0.0404, 0.5418], ["Y", 0.8726, 0.9989, 0.9136], ["O", 0.4997, 0.2812, 0.5861], ["O", 0.7991, 0.4336, 0.6924], ["O", 0.4287, 0.906, 0.6001], ["O", 0.0312, 0.1434, 0.8193], ["O", 0.6089, 0.6164, 0.7122], ["Y", 0.259, 0.4675, 0.5282], ["O", 0.9062, 0.1888, 0.9169], ["O", 0.2561, 0.6963, 0.5017], ["O", 0.1022, 0.5188, 0.6773], ["O", 0.61, 0.0373, 0.6613], ["O", 0.3322, 0.2931, 0.8661], ["Y", 0.8955, 0.2299, 0.8525], ["O", 0.819, 0.64, 0.6438], ["Y", 0.1342, 0.9204, 0.8421], ["O", 0.9465, 0.6871, 0.9366], ["O", 0.3669, 0.5864, 0.778], ["O", 0.4875, 0.7893, 0.669], ["Y", 0.7438, 0.0174, 0.5013], ["O", 0.6127, 0.2283, 0.7194], ["Y", 0.9245, 0.5798, 0.6927], ["O", 0.4018, 0.4872, 0.4825], ["O", 0.5011, 0.8129, 0.9564], ["Y", 0.799, 0.9515, 0.82], ["O", 0.9061, 0.6711, 0.557], ["Y", 0.8882, 0.2772, 0.6697], ["O", 0.8074, 0.7652, 0.8141], ["O", 0.4719, 0.5269, 0.8641], ["Y", 0.3672, 0.1409, 0.9056], ["O", 0.5102, 0.0699, 0.8738], ["O", 0.9218, 0.411, 0.6144], ["Y", 0.5381, 0.6506, 0.9131], ["Y", 0.4567, 0.9486, 0.7925], ["O", 0.9217, 0.9848, 0.4893], ["O", 0.8887, 0.4165, 0.481], ["Y", 0.3714, 0.4176, 0.7992], ["O", 0.7368, 0.2371, 0.6191], ["Y", 0.9301, 0.8018, 0.606], ["O", 0.6643, 0.0568, 0.5607], ["O", 0.395, 0.5663, 0.5624], ["Y", 0.0008, 0.3415, 0.9395], ["Y", 0.688, 0.7082, 0.7648], ["Y", 0.5831, 0.9389, 0.9125], ["O", 0.1134, 0.1019, 0.479], ["Y", 0.2122, 0.9195, 0.7375], ["Y", 0.7123, 0.2397, 0.9292], ["O", 0.5132, 0.7741, 0.7783], ["O", 0.009, 0.767, 0.6649], ["O", 0.9965, 0.6356, 0.8532], ["O", 0.1505, 0.4743, 0.9389], ["Y", 0.7562, 0.0356, 0.6196], ["Y", 0.3296, 0.4504, 0.9016], ["O", 0.2326, 0.5505, 0.8558], ["O", 0.2357, 0.0581, 0.8671], ["Y", 0.6388, 0.4257, 0.73]]}, "structure_after_r2scan": {"lattice_angstrom": [[11.782, 0.0, 0.0], [0.0, 11.782, 0.0], [0.0, 0.0, 32.913]], "sites_fractional": [["Ga", 0.0026, 0.0165, 0.4417], ["In", 0.228, 0.2003, 0.4565], ["Ga", 0.0093, 0.4821, 0.451], ["In", 0.2648, 0.7847, 0.4486], ["Ga", 0.4915, 0.9638, 0.4397], ["In", 0.7942, 0.2828, 0.4554], ["Ga", 0.5042, 0.4958, 0.4432], ["In", 0.713, 0.7231, 0.4537], ["As", 0.1229, 0.3563, 0.4065], ["As", 0.3821, 0.1171, 0.4061], ["As", 0.1098, 0.8737, 0.4028], ["As", 0.3816, 0.6316, 0.4025], ["As", 0.6233, 0.3624, 0.4072], ["As", 0.8829, 0.1403, 0.4013], ["As", 0.6232, 0.8578, 0.398], ["As", 0.8856, 0.6234, 0.411], ["Ga", 0.0045, 0.254, 0.357], ["In", 0.2486, 0.9994, 0.3581], ["Ga", 0.9936, 0.7428, 0.3597], ["In", 0.2476, 0.4965, 0.3609], ["Ga", 0.4987, 0.2458, 0.3599], ["In", 0.7514, 0.0017, 0.3584], ["Ga", 0.4959, 0.745, 0.3558], ["In", 0.7517, 0.5011, 0.3613], ["As", 0.1151, 0.125, 0.3132], ["As", 0.385, 0.375, 0.3132], ["As", 0.1151, 0.625, 0.3132], ["As", 0.385, 0.875, 0.3132], ["As", 0.6151, 0.125, 0.3132], ["As", 0.885, 0.375, 0.3132], ["As", 0.6151, 0.625, 0.3132], ["As", 0.885, 0.875, 0.3132], ["Ga", 0.0, 0.0, 0.2685], ["In", 0.25, 0.25, 0.2685], ["Ga", 0.0, 0.5, 0.2685], ["In", 0.25, 0.75, 0.2685], ["Ga", 0.5, 0.0, 0.2685], ["In", 0.75, 0.25, 0.2685], ["Ga", 0.5, 0.5, 0.2685], ["In", 0.75, 0.75, 0.2685], ["As", 0.1151, 0.375, 0.2237], ["As", 0.385, 0.125, 0.2237], ["As", 0.1151, 0.875, 0.2237], ["As", 0.385, 0.625, 0.2237], ["As", 0.6151, 0.375, 0.2237], ["As", 0.885, 0.125, 0.2237], ["As", 0.6151, 0.875, 0.2237], ["As", 0.885, 0.625, 0.2237], ["Ga", 0.0, 0.25, 0.179], ["In", 0.25, 0.0, 0.179], ["Ga", 0.0, 0.75, 0.179], ["In", 0.25, 0.5, 0.179], ["Ga", 0.5, 0.25, 0.179], ["In", 0.75, 0.0, 0.179], ["Ga", 0.5, 0.75, 0.179], ["In", 0.75, 0.5, 0.179], ["As", 0.1151, 0.125, 0.1342], ["As", 0.385, 0.375, 0.1342], ["As", 0.1151, 0.625, 0.1342], ["As", 0.385, 0.875, 0.1342], ["As", 0.6151, 0.125, 0.1342], ["As", 0.885, 0.375, 0.1342], ["As", 0.6151, 0.625, 0.1342], ["As", 0.885, 0.875, 0.1342], ["Ga", 0.0047, 0.9943, 0.091], ["In", 0.2531, 0.2514, 0.0891], ["Ga", 0.9954, 0.5069, 0.0887], ["In", 0.244, 0.7593, 0.0863], ["Ga", 0.4968, 0.0034, 0.088], ["In", 0.738, 0.2601, 0.089], ["Ga", 0.4964, 0.501, 0.0878], ["In", 0.7601, 0.7407, 0.0883], ["As", 0.124, 0.3956, 0.0453], ["As", 0.3823, 0.1311, 0.0402], ["As", 0.1028, 0.8795, 0.0403], ["As", 0.3815, 0.6263, 0.0424], ["As", 0.6052, 0.3776, 0.0396], ["As", 0.8771, 0.1205, 0.0504], ["As", 0.6209, 0.87, 0.0461], ["As", 0.8941, 0.6274, 0.0369], ["Ga", 0.0335, 0.2248, 0.0243], ["In", 0.2153, 0.0346, 0.9984], ["Ga", 0.9912, 0.7585, 0.9787], ["In", 0.2612, 0.5077, 0.9881], ["Ga", 0.4657, 0.2771, 0.9921], ["In", 0.7755, 0.9718, 0.0035], ["Ga", 0.5363, 0.7204, 0.0028], ["In", 0.749, 0.4996, 0.9952], ["O", 0.8345, 0.0514, 0.6748], ["Y", 0.6517, 0.2433, 0.5581], ["Y", 0.3451, 0.6823, 0.8299], ["O", 0.3288, 0.3382, 0.7358], ["Y", 0.1029, 0.6604, 0.5395], ["O", 0.1111, 0.5347, 0.4882], ["O", 0.453, 0.7796, 0.8779], ["O", 0.9106, 0.9843, 0.5902], ["Y", 0.2157, 0.165, 0.8187], ["O", 0.2059, 0.7638, 0.8767], ["O", 0.9855, 0.3552, 0.8742], ["O", 0.706, 0.5045, 0.7801], ["O", 0.7656, 0.0711, 0.8565], ["O", 0.6252, 0.9992, 0.7889], ["Y", 0.6845, 0.6686, 0.5573], ["Y", 0.4177, 0.6911, 0.6073], ["O", 0.6209, 0.6127, 0.9736], ["O", 0.0592, 0.8421, 0.5511], ["Y", 0.0627, 0.0205, 0.6412], ["Y", 0.8975, 0.4528, 0.5504], ["O", 0.7145, 0.8088, 0.5094], ["O", 0.9935, 0.2846, 0.7219], ["Y", 0.3079, 0.1719, 0.5716], ["O", 0.6996, 0.2883, 0.8643], ["O", 0.0529, 0.9805, 0.7063], ["O", 0.258, 0.2558, 0.5146], ["O", 0.1013, 0.1756, 0.9779], ["Y", 0.3729, 0.1574, 0.7311], ["Y", 0.8301, 0.6984, 0.8799], ["O", 0.8737, 0.6813, 0.7331], ["Y", 0.0895, 0.3796, 0.6229], ["O", 0.2125, 0.7058, 0.5949], ["O", 0.5483, 0.3825, 0.6615], ["O", 0.9039, 0.891, 0.9698], ["O", 0.3343, 0.5685, 0.6559], ["O", 0.3589, 0.3683, 0.9671], ["Y", 0.1053, 0.6269, 0.9071], ["Y", 0.1442, 0.3925, 0.7328], ["Y", 0.544, 0.1967, 0.6522], ["Y", 0.2395, 0.892, 0.5779], ["O", 0.2217, 0.915, 0.6453], ["O", 0.1498, 0.0615, 0.5808], ["Y", 0.4092, 0.9393, 0.6614], ["O", 0.5944, 0.6005, 0.4749], ["Y", 0.3078, 0.7998, 0.9322], ["O", 0.7276, 0.8504, 0.8926], ["O", 0.516, 0.7359, 0.5488], ["Y", 0.4032, 0.6458, 0.7179], ["O", 0.0824, 0.4798, 0.5661], ["O", 0.7678, 0.1937, 0.5083], ["O", 0.4059, 0.123, 0.7979], ["O", 0.0425, 0.8483, 0.7766], ["O", 0.236, 0.734, 0.7126], ["Y", 0.4109, 0.4311, 0.6169], ["O", 0.0455, 0.205, 0.6429], ["Y", 0.1604, 0.6777, 0.6582], ["Y", 0.4223, 0.6425, 0.5056], ["O", 0.3424, 0.6031, 0.9349], ["O", 0.2574, 0.3448, 0.5954], ["O", 0.2761, 0.8475, 0.8008], ["O", 0.4181, 0.8528, 0.471], ["O", 0.1787, 0.3399, 0.7966], ["O", 0.6885, 0.583, 0.8818], ["Y", 0.6571, 0.7138, 0.6639], ["Y", 0.0083, 0.1151, 0.7495], ["O", 0.7054, 0.0375, 0.9484], ["O", 0.7136, 0.4296, 0.5624], ["Y", 0.7104, 0.449, 0.6313], ["Y", 0.6383, 0.4512, 0.8384], ["O", 0.144, 0.7403, 0.9612], ["O", 0.8149, 0.3649, 0.9581], ["O", 0.3895, 0.958, 0.7302], ["O", 0.3758, 0.1303, 0.6626], ["Y", 0.6798, 0.0233, 0.7219], ["O", 0.5728, 0.0258, 0.4806], ["O", 0.5417, 0.3353, 0.7958], ["O", 0.0285, 0.5142, 0.7663], ["O", 0.522, 0.2158, 0.9446], ["O", 0.712, 0.8348, 0.7143], ["O", 0.3097, 0.9859, 0.9477], ["O", 0.9478, 0.8883, 0.8628], ["Y", 0.0717, 0.4562, 0.8293], ["Y", 0.022, 0.0167, 0.5357], ["Y", 0.907, 0.862, 0.712], ["O", 0.1973, 0.0979, 0.7562], ["Y", 0.9676, 0.6854, 0.7887], ["O", 0.7321, 0.8061, 0.6065], ["O", 0.8487, 0.0083, 0.757], ["Y", 0.5786, 0.1567, 0.8244], ["O", 0.588, 0.5954, 0.6127], ["Y", 0.4974, 0.9249, 0.536], ["O", 0.3453, 0.016, 0.5404], ["Y", 0.863, 0.9801, 0.9115], ["O", 0.4823, 0.256, 0.5873], ["O", 0.7727, 0.379, 0.6947], ["O", 0.4166, 0.8765, 0.5978], ["O", 0.0193, 0.1326, 0.8163], ["O", 0.5887, 0.5879, 0.7136], ["Y", 0.248, 0.4316, 0.5277], ["O", 0.8966, 0.1712, 0.9156], ["O", 0.2535, 0.7263, 0.5082], ["O", 0.0801, 0.5013, 0.676], ["O", 0.5918, 0.0099, 0.6603], ["O", 0.3207, 0.275, 0.8659], ["Y", 0.8845, 0.2132, 0.8515], ["O", 0.8017, 0.5934, 0.6552], ["Y", 0.1273, 0.8986, 0.8416], ["O", 0.937, 0.6708, 0.9346], ["O", 0.3448, 0.5628, 0.7767], ["O", 0.4743, 0.7615, 0.6686], ["Y", 0.739, 0.0023, 0.5024], ["O", 0.5774, 0.1925, 0.7203], ["Y", 0.9011, 0.5172, 0.7046], ["O", 0.3915, 0.4677, 0.481], ["O", 0.4935, 0.7969, 0.9558], ["Y", 0.8007, 0.9345, 0.8154], ["O", 0.8891, 0.6382, 0.5558], ["Y", 0.8735, 0.2383, 0.6634], ["O", 0.7987, 0.7469, 0.8117], ["O", 0.4625, 0.5081, 0.8621], ["Y", 0.3588, 0.1226, 0.9045], ["O", 0.5053, 0.0546, 0.8748], ["O", 0.9006, 0.3815, 0.6155], ["Y", 0.5313, 0.635, 0.9118], ["Y", 0.4475, 0.9233, 0.792], ["O", 0.9114, 0.9671, 0.4834], ["O", 0.8997, 0.405, 0.4823], ["Y", 0.3633, 0.3976, 0.8008], ["O", 0.7172, 0.2094, 0.6191], ["Y", 0.9153, 0.7916, 0.5959], ["O", 0.6455, 0.0388, 0.5598], ["O", 0.376, 0.5392, 0.5619], ["Y", 0.9937, 0.3244, 0.938], ["Y", 0.6749, 0.6857, 0.764], ["Y", 0.5763, 0.922, 0.9132], ["O", 0.1057, 0.0863, 0.4764], ["Y", 0.2012, 0.8994, 0.7383], ["Y", 0.7048, 0.2253, 0.9295], ["O", 0.5006, 0.7453, 0.7812], ["O", 0.9948, 0.7954, 0.6542], ["O", 0.9884, 0.6173, 0.8512], ["O", 0.143, 0.4578, 0.9383], ["Y", 0.7343, 0.0034, 0.6172], ["Y", 0.3207, 0.433, 0.9018], ["O", 0.2226, 0.5294, 0.8557], ["O", 0.2252, 0.04, 0.8663], ["Y", 0.6121, 0.3958, 0.73]]}, "definitions": "The barrier for holes is the channel's valence edge less the insulator's, and that for electrons is the insulator's conduction edge less the channel's. By our own rule, the glass's valence edge passes over one filled level for every 20 anions, which in oxides usually puts it 0.2 to 0.7 eV under the highest, and with nitrogen can put it further. Its conduction edge passes over up to as many empty levels that are spread over fewer than ten atoms.", "run_times": ["r²SCAN and HSE06 on the channel's crystal in our DFT code (8 atoms): 279 s on 16 vCPUs (AMD EPYC).", "melt, quench and vibrations of the glass with PET-MAD, 6 runs (100 atoms): 794 to 1,457 s each on 4 vCPUs (AMD EPYC, Intel Xeon).", "r²SCAN relaxation of the glass in our DFT code, 6 runs (100 atoms): 71 to 793 s each on 16 vCPUs (AMD EPYC, Intel Xeon).", "levels of the glass in our DFT code, once with HSE06 and twice with dielectric-dependent PBE0, 6 runs (100 atoms): 268 to 374 s each on 16 vCPUs (AMD EPYC, Intel Xeon).", "melt and quench of the insulator on the channel with PET-MAD, 10 runs (235 atoms): 1,057 to 1,634 s each on 16 vCPUs (AMD EPYC).", "r²SCAN relaxation of the stack in our DFT code, 10 runs (235 atoms): 208 to 559 s each on 16 vCPUs (AMD EPYC, Intel Xeon)."]}